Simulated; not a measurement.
{"formula": "Ca(BH4)2", "space_group": "P4_2/m", "property": "relaxed structure and formation energy", "method": {"name": "r²SCAN", "program": "dft", "known_error": "On compounds other than oxides and halides in our tests, it missed measured formation enthalpies by 0.06 eV per atom and volumes by 1.6% on average. Its competing phases and elements may have used any of our builds. Put on one zero, their energies agreed within 0.13 meV per atom in nine of ten, but about one magnetic run in fifty ended in another state."}, "notes": ["The hull is built from a list of measured and predicted phases of these elements, in the same method. Most of those were relaxed by a learned potential and then loosely by DFT, which in a few left the potential's cell as it was.", "The formation energy leaves out zero-point energy, which matters with so much hydrogen.", "A label such as H1 counts that element's sites, in the structure's order.", "The formation energy is relative to fcc Ca, α-rhombohedral B and H₂ molecules.", "The gap in r²SCAN is typically 20 to 30% too narrow, by our tests."], "structure": {"cell": {"a": 6.686, "c": 4.373}, "sites": [["Ca", "2c", 0, 0.5, 0], ["B", "4j", 0.2794, 0.1844, 0], ["H", "4j", 0.0983, 0.1736, 0], ["H", "4j", 0.3336, 0.011, 0], ["H", "8k", 0.2731, 0.6596, 0.2742]], "relaxed_in": "r²SCAN", "before_relaxation": {"source": "a calculated one from the Materials Project", "space_group": "P4_2/m", "cell": {"a": 6.979, "c": 4.362}, "sites": [["Ca", "2c", 0, 0.5, 0], ["B", "4j", 0.2984, 0.1836, 0], ["H", "4j", 0.1232, 0.1951, 0], ["H", "4j", 0.3286, 0.0099, 0], ["H", "8k", 0.2611, 0.6336, 0.2731]]}}, "values": {"formation_energy_eV_per_atom": -0.396, "energy_above_hull_meV_per_atom": 9, "cohesive_energy_eV_per_atom": 3.41, "band_gap_eV": 5.68, "gap_is_direct": false, "least_direct_gap_eV": 5.81, "density_g_per_cm3": 1.19, "volume_Å3_per_atom": 8.89, "magnetic_order": "none", "dimensions_of_bonding": 3, "is_polar": false, "nearest_neighbours_Å": {"B–H": 1.21, "Ca–H": 2.28}, "neighbours": {"Ca": "10 H (2 at 2.28, 4 at 2.43 and 4 at 2.45 Å)", "B": "4 H (2 at 1.21 and 2 at 1.22 Å)", "H1": "1 B at 1.21 Å and 1 Ca at 2.28 Å", "H2": "1 B at 1.21 Å and 2 Ca at 2.45 Å", "H3": "1 B at 1.22 Å and 1 Ca at 2.43 Å"}, "lowest_mixture_of_other_formulas": [{"formula": "H2", "share_of_atoms": 0.394}, {"formula": "CaB12H12", "space_group": "C2/c", "share_of_atoms": 0.379, "formation_energy_eV_per_atom": -0.361, "structure_is_from": "the Materials Project"}, {"formula": "CaH2", "space_group": "Pnma", "share_of_atoms": 0.227, "formation_energy_eV_per_atom": -0.673, "structure_is_from": "the Materials Project"}], "energy_above_that_mixture_meV_per_atom": -106}, "measured": ["Measured on Ca(BH4)2 (phase not stated): density 1.069 g/cm³."], "notes_on_the_results": {"notes": ["DFT reaches this structure both by itself and after a learned potential has taken the relaxation's first steps. No distortion of lower symmetry was looked for, except any that an order of spins or orbitals brings, so the crystal may be unstable against one.", "Through its 10 H, Ca shares edges with 2 Ca and 4 B, and corners with 2 B. Through its 4 H, B shares edges with 2 Ca, and a corner with 1 Ca.", "The crystal lies 9 meV per atom above another structure of this formula, one from the Materials Project in space group Fddd. That structure has a formation energy of −0.404 eV per atom and 9.5 Å³ per atom, and is listed with 22 atoms in its primitive cell. On its own mesh of k-points, that structure's gap is 5.4 eV in r²SCAN. The Materials Project or the COD lists a sample in that space group.", "No moments survive from a start with parallel spins.", "The band gap is indirect, from M to R. The least direct gap lies at M."]}, "run_times": {"relaxation_and_ground_state": ["r²SCAN single point, 3 runs (22 atoms): from 8 s to 9 s (both of those: 48 k-points, spin-polarised) on 4 vCPUs (AMD EPYC), summing to 25 s.", "r²SCAN relaxation, 2 runs (22 atoms, 7 steps): 10 s (24 k-points) and 11 s (48 k-points) on 4 vCPUs (AMD EPYC).", "r²SCAN single point with band energies (22 atoms, 48 k-points, bands at 58 k-points): 6 s on 16 vCPUs (AMD EPYC).", "r²SCAN single point with band energies (22 atoms, 48 k-points, bands at 11 k-points): 7 s on 4 vCPUs (AMD EPYC).", "Together these used 5.1 vCPU-minutes."]}}